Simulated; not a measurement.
{"formula": "FeI2", "space_group": "C2/m", "property": "the band gap as a Kohn–Sham gap plus an explicit derivative discontinuity", "method": {"name": "the GLLB-SC potential, starting from the crystal as relaxed in r²SCAN+U+rVV10 (U = 2.5 eV on Fe)", "program": "GPAW 26.7.0", "run_in": "GLLB-SC", "in_general": "Kuisma and colleagues' potential (2010) models exact exchange, and jumps when an electron is added. It runs self-consistently on the ground state's structure, in any antiferromagnetic order, without spin–orbit coupling. Against measured gaps (Tran and Blaha's list, 2017), at measured cells, ours err by 0.35 eV without bias for 29 common s–p semiconductors. They average 0.8 eV too high for 19 wide-gap insulators, and 0.9 too low for four copper(I) compounds. GPAW gives the levels and the discontinuity, and our own scripts find the band edges. Any check in JDFTx uses pseudopotentials from an atomic solver of our own, since it can't read GPAW's files.", "caveats": ["GLLB-SC is erratic for antiferromagnets. In our tests Fe₂O₃'s gap lay 2.8 eV over the measured one, and those of MnO, Cr₂O₃, CoO and NiO 0.3 to 1.3 under."]}, "notes": ["GLLB-SC is erratic for antiferromagnets. In our tests Fe₂O₃'s gap lay 2.8 eV over the measured one, and those of MnO, Cr₂O₃, CoO and NiO 0.3 to 1.3 under. Where a second program found a gap too, that differed from GPAW's by up to 0.9 eV."], "values": {"band_gap_in_GLLB-SC_in_eV": 1.55, "excess_of_the_least_direct_gap_over_the_band_gap_in_GLLB-SC_in_eV": 0.15}, "structure": {"cell": {"a": 7.097, "b": 4.024, "c": 6.782, "beta": 90.2}, "sites": [["Fe", "2a", 0, 0, 0], ["I", "4i", 0.3333, 0, 0.7599]], "relaxed_in": "r²SCAN+U+rVV10 (U = 2.5 eV on Fe)", "starting_structure": "a calculated one from the Materials Project"}, "notes_on_the_results": {"notes": ["Band gap in GLLB-SC, by GPAW, on the structure and in the magnetic order that r²SCAN+U+rVV10 gave: 1.55 eV, indirect. The least direct gap is 1.70 eV. That is in the zone of the magnetic cell, which is twice as large as the crystal's primitive cell and folds its bands. It began from free atoms with the ground state's moments, so a shell that has a choice of orbitals may have filled others than the ground state's.", "The Kohn–Sham levels lie 1.13 eV apart, and the derivative discontinuity raises the empty ones by 0.42 eV.", "Band gap in r²SCAN+U+rVV10 itself, by our DFT code in the ground state: 1.92 eV, indirect.", "Moments within atomic spheres in GLLB-SC: Fe 3.70 μB (r²SCAN+U+rVV10 has 3.65)."], "on_the_method": {"caveats": ["The least direct gap is 1.70 eV. That is in the zone of the magnetic cell, which is twice as large as the crystal's primitive cell and folds its bands. It began from free atoms with the ground state's moments, so a shell that has a choice of orbitals may have filled others than the ground state's."]}}, "run_times": {"this_calculation": ["GPAW, GLLB-SC ground state and band-edge search (6 atoms, 48 k-points, spin-polarised): 2.7 min on 16 vCPUs (Intel Xeon)."]}}